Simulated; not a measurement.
{"title": "Selective deposition: MoO₂Cl₂ [dichlorodioxomolybdenum] on a layer of the inhibitor BuCCH [1-hexyne] on bare TiN(100)", "layer": {"each_molecule_binds_by": "BuCCH → C₆H₉* + ½ H₂", "molecules_in_the_full_cell": 10, "molecules_per_nm2": 5.6, "note": "The layer is taken as given here, whether or not it would form and last at a process's temperature."}, "notation": "A star marks what is bound to the surface, and an inhibitor's group is written as its formula in square brackets.", "series": [{"series": "Selective deposition: MoO₂Cl₂ [dichlorodioxomolybdenum] on a layer of BuCCH [1-hexyne] on each surface", "what_changes": "the surface"}, {"series": "Selective deposition: each precursor on a layer of BuCCH [1-hexyne] on bare TiN(100)", "what_changes": "the precursor"}, {"series": "Selective deposition: MoO₂Cl₂ [dichlorodioxomolybdenum] on a layer of each inhibitor on bare TiN(100)", "what_changes": "the inhibitor"}], "method": {"slab": "The slab was cut from the bulk crystal, with 4 atomic layers. The lowest 2 are held at the bulk's places. Its pattern was then repeated in a wider cell. Learned potentials proposed the layer's packing. For this record DFT relaxed all but the 80 held atoms of the slab's 310 (Ti₈₀C₆₀H₉₀N₈₀), in a periodic cell of 13.36 by 13.36 Å at 90° (1.78 nm²) that is 32.5 Å high. Those atoms and that height are the full layer's.", "dft": "Plane-wave PAW DFT, with a cutoff of 540 eV (around which the plane waves fade out), a 2×2 mesh of k-points shifted from Γ by 0.5 and 0.5 of a step, Gaussian smearing of 0.2 eV and a dipole correction. Each gas is one molecule in a box, at the same cutoff. Structures were converged on r²SCAN+rVV10's own forces, to 0.05 eV/Å, or at worst 0.1, unless a doubt says otherwise, by our optimiser, in which a learned potential only chooses the next point. Each energy is then a single point with a search for lower electronic states, magnetic ones included. The values in optB88-vdW and rev-vdW-DF2 are such single points on r²SCAN+rVV10's structures, and not those methods' own minima or saddles.", "search": "The structures were proposed by the potential PET-MAD (PET-MAD-S 1.6, learned from r²SCAN without spin), with D3(BJ) added. For binding, the whole precursor was dropped on the layer from up to 32 starts, and the lowest were briefly annealed with the layer. A reaction's own start counts as bound too, unless the potential's way in to it has a hump that would hinder it. A lower start behind such a hump is noted, or listed as a reaction if it binds by over 1.8 eV. Each search's energies count from the lowest, in DFT, of a few forms of the layer alone, among them any lower one that it had itself made. These reactions were searched, unless a note says otherwise: the sort that is fastest on the clean face and up to two others, at the roomiest places that the layer leaves, and the likeliest of a few sorts of attack on the inhibitor. For each, the precursor was lowered into the layer from up to 32 starts, held with its bonds half made, and annealed. The lowest structures were climbed to saddles, or scanned along those bonds. Where the top was low, the precursor was also drawn back out by stages, to look for a higher point on its way in. DFT then converged the best path's top and its products, but didn't follow the path between them. A saddle has a negative curvature in DFT along the reacting bonds, and may have soft unstable motions besides. Where none was reached, the top is a structure that springs held, without the springs' energy, which can lie above or below the true saddle. Where the way in has a top too, the values are for the one whose free energy at 500 K is estimated to be higher, and each rate takes whichever is higher by its own method and temperature. A second learned potential also annealed some of the best structures, and its structure is used where DFT found that clearly lower. A lower pose or path, or another reaction altogether, may exist.", "states": "All of these are r²SCAN+rVV10's, unless a key names another method. An atom's number is its place in the cell, and a bonded neighbour is any atom within about 1.3 times the sum of the covalent radii, which at a saddle can be a mere contact. Energies count from the surface before the step, with any arriving gas far away. The dipole is the whole cell's, and is positive where its positive end is on top. The room above a site is the mean distance to the inhibitors' nearest heavy atom from points 1.5, 3 and 4.5 Å above it, each counted up to 6 Å. Positions are those of the precursor and the atoms that hold it, with the vacuum along +z.", "rates": "Rates are by transition-state theory, from each named method's energies on r²SCAN+rVV10's structures, with a value for each temperature. The spread is the range of the methods' logarithms. rev-vdW-DF2 and optB88-vdW are close kin, so their agreement shows little. Gases are ideal, with their translation, rigid rotation, symmetry number and spin. Vibrations from the clean face are r²SCAN+rVV10's harmonic ones for the same sort of state without the inhibitor, so they leave out any entropy that crowding takes. Estimated vibrations come from a rule of ours, which turns a gas's rigid motions into soft vibrations and is fitted to calculated ones, so their prefactors are only typical ones. On 919 calculated states, most of them outside that fit, it misses the free energy's thermal part by 12% on average (about 13-fold in a rate at 280 °C), and by far more with bulky ligands, so it's shifted to match a like calculated state where there is one. Every site is taken to cover 0.2 nm², to match the calculated one, to ignore its neighbours and to trap each molecule that strikes it while it's empty. Desorption follows from that by detailed balance. “At once” marks a constant over kT/h, about 10¹³ s⁻¹, where this theory fails and no spread is given. A reaction's rate is how fast an unreacted site is converted for good, if that were its only reaction. A product can fall back until its by-product leaves, or until a further step uses it up, which is assumed to take a second. Only the time that a site spends unreacted is counted, so a rate can exceed that step's. The rate includes the wait for a molecule, so it can't exceed the collisions, and methods that all reach that limit may still differ on the barrier. Tunnelling, other conformers and a weakly bound molecule's free gliding are left out, so the spread isn't the whole error. These are single steps on an ideal face, and not rates of growth. An unbonded top on the way in has a loose molecule's estimate, plus 0.14 eV at 500 K, which is the mean excess of six such tops' own vibrations on oxides."}, "known_errors": ["This method's transition states missed our check against measurements: r²SCAN+rVV10 put 18 of 19, mostly of small molecules on silicon and metals, lower against the gas than experiments do, and was off by 0.38 eV on average (76% of their mean size, or 3.7 decades in a rate at 250 °C), and rev-vdW-DF2 by 0.30 eV (59%). A second check judged r²SCAN+rVV10's mean errors by pass marks that we fixed beforehand. Its measurements are mostly of small molecules, and its desorptions mostly of weakly bound ones, near 200 K. The 55 free-energy barriers to desorption from metals were 22% off, mostly too high, which passes, but is no better than guessing one value for all (rev-vdW-DF2 was 30% off, mostly too low, and misses). Without Au and Ag r²SCAN+rVV10's error is 32%, which would miss. The 31 on bare oxides and graphite were 18% off, which passes (rev-vdW-DF2 was 29% off, and misses). The 20 prefactors of desorption were 1.5 decades off, mostly too high, which only just passes, but is no better than guessing one value for all. The 16 free-energy barriers to a first reaction on metals were 26% off, mostly too low, which misses (rev-vdW-DF2 was 26% off, mostly too low, and misses). The 14 free-energy barriers to a layer's decomposition on metals were 51% off, mostly too high, which misses, and is no better than guessing one value for all (rev-vdW-DF2 was 50% off, and misses). The worst was four times too high, in a perfect layer that left its fragments no free site, and 3 more layers gave no value. The 10 chances that a precursor reacts at a collision were 4.2 decades off, too high in 8, which misses, and is no better than guessing one value for all (rev-vdW-DF2 was 4.0 decades off, too high in 8, and misses). About half of those references are our estimates from the dose that saturates a face, whereas the calculation is for its best site. The 12 chances that H₂ or CH₄ reacts at a collision with a metal were 1.6 decades off, too high in 12, which passes (rev-vdW-DF2 was 1.0 decades off, too high in 10, and passes). The 43 full layers' densities were 27% off, which misses. On metals the outcome was right for 42 of 43 molecules that react on heating, and 18 of 27 that leave whole, which misses. Another 5 of its slowest cases hadn't ended. No rate was checked for a precursor of Mo, Ru or Hf, on a native oxide, or for any precursor on a layer.", "The layer is one packing in a small periodic cell, on an ideal slab, and a missing molecule repeats in every cell. A real layer has a range of gaps, and boundaries and dirt, and can spread aside to make room. A co-reactant can also change it, as by hydrolysing a silane's remaining ligands. So these numbers don't say whether a real film grows. No barrier in a layer has been checked against a measurement.", "Forty cases on layers were searched again, from another seed and with twice the effort. In r²SCAN+rVV10, 76 bound states moved by 0.06 eV on average (5% of the binding), and three were lower by 0.2 to 0.9 eV. 126 reactions' tops moved by 0.15 eV (13% of their mean distance from the gas's level): 12 were lower by 0.2 to 1.3 eV, and 14 higher by 0.2 to 1.0. So the fastest rate at 250 °C moved over a hundredfold on 17 of 75 faces. Both searches share their potentials and their rules for sites, and can miss the same path.", "Outside the rates, energies are electronic ones, extrapolated to no smearing, with no zero-point, thermal or entropy terms and no spin–orbit coupling. They hold for this slab and coverage, and the slab's size wasn't varied for this case.", "These are calculated steps on ideal slabs, and no forecast of whether or where a film grows, even where the methods agree. A rule that we built on such steps called 22 of 50 published cases of selective deposition rightly (44%), where always saying “no selectivity” gets 25."], "on_the_full_layer": {"the_layer_alone": {"room_above_the_roomiest_site_Å": 2.3, "work_function_eV": 3.55, "dipole_e_Å": -1.08}, "binding": {"value": {"quantity": "adsorption energy of the whole precursor, which is negative where it binds", "eV": {"r²SCAN+rVV10": -0.52, "optB88-vdW": -0.6, "rev-vdW-DF2": -0.44}, "agreement": "The slab's 3 methods with dispersion agree on the sign, and span 0.16 eV, or 31% of r²SCAN+rVV10's value."}, "held_by": "no bond or hydrogen bond, going by distances", "shortest_distances_Å": {"its Mo to an inhibitor's H": 3.17}, "height_of_its_Mo_above_the_undisturbed_layer's_highest_heavy_atom_Å": 2.2, "bader_charge_of_the_bound_molecule_e": -0.27}, "reactions": [{"sort": "scission of its Mo–Cl bond", "equation": "MoO₂Cl₂ → MoO₂Cl* + Cl*"}], "not_searched": ["No attack on the inhibitor was searched, since none of the usual sorts suits it and this precursor."], "rates": {"celsius": [250, 400, 550], "gas_pressure_Pa": 10, "log10_collisions_with_a_site_per_second": [4.2, 4.2, 4.1], "the_whole_molecule": {"vibrations": "estimated", "entropy_of_adsorption_J_per_mol_K_at_400_C_and_1_bar": -163, "desorption": {"log10_rate_constant_per_second": {"r²SCAN+rVV10": [12.8, "at once", "at once"], "rev-vdW-DF2": ["at once", "at once", "at once"], "optB88-vdW": [12.0, 13.0, "at once"]}}, "log10_share_of_sites_taken_if_it_did_not_react": {"r²SCAN+rVV10": [-8.5, -9.4, -10.0], "rev-vdW-DF2": [-9.3, -10.1, -10.5], "optB88-vdW": [-7.8, -8.8, -9.5], "spread": [1.5, 1.3, 1.0]}}, "reactions": [{"equation": "MoO₂Cl₂ → MoO₂Cl* + Cl*"}]}}, "on_the_layer_with_one_molecule_missing": {"the_layer_alone": {"room_above_the_roomiest_site_Å": 2.1, "work_function_eV": 3.58, "dipole_e_Å": -1.09}, "binding": {"value": {"quantity": "adsorption energy of the whole precursor, which is negative where it binds", "eV": {"r²SCAN+rVV10": -0.69, "optB88-vdW": -0.78, "rev-vdW-DF2": -0.55}, "agreement": "The slab's 3 methods with dispersion agree on the sign, and span 0.23 eV, or 33% of r²SCAN+rVV10's value."}, "held_by": "no bond or hydrogen bond, going by distances", "shortest_distances_Å": {"its Mo to an inhibitor's H": 3.18}, "height_of_its_Mo_above_the_undisturbed_layer's_highest_heavy_atom_Å": 0.6, "bader_charge_of_the_bound_molecule_e": -0.31, "notes_on_the_results": {"doubts": ["The whole precursor binds more strongly once it has entered between the inhibitors, which is listed as a reaction."]}}, "reactions": [{"sort": "scission of its Mo–Cl bond", "equation": "MoO₂Cl₂ → MoO₂Cl* + Cl*", "outcome": "Its products didn't keep their bonds as DFT relaxed them."}, {"sort": "the whole precursor's entry between the inhibitors, to bind there", "equation": "MoO₂Cl₂ → MoO₂Cl₂*, between the inhibitors"}], "not_searched": ["No attack on the inhibitor was searched, since none of the usual sorts suits it and this precursor."], "rates": {"celsius": [250, 400, 550], "gas_pressure_Pa": 10, "log10_collisions_with_a_site_per_second": [4.2, 4.2, 4.1], "the_whole_molecule": {"vibrations": "estimated", "entropy_of_adsorption_J_per_mol_K_at_400_C_and_1_bar": -163, "desorption": {"log10_prefactor_per_second_at_400_C": 16.4, "arrhenius_activation_energy_eV_at_400_C": {"r²SCAN+rVV10": 0.54, "optB88-vdW": 0.64}, "log10_rate_constant_per_second": {"r²SCAN+rVV10": [11.2, 12.4, 13.1], "rev-vdW-DF2": [12.5, "at once", "at once"], "optB88-vdW": [10.3, 11.7, 12.5], "spread": [2.2, null, null]}}, "log10_share_of_sites_taken_if_it_did_not_react": {"r²SCAN+rVV10": [-6.9, -8.2, -9.0], "rev-vdW-DF2": [-8.3, -9.2, -9.8], "optB88-vdW": [-6.1, -7.5, -8.4], "spread": [2.2, 1.7, 1.4]}}, "reactions": [{"equation": "MoO₂Cl₂ → MoO₂Cl₂*, between the inhibitors"}]}}, "run_times": ["annealing of the layer with the learned potential PET-MAD and D3(BJ), 2 runs (295 to 310 atoms): 597 to 1,050 s each on 32 vCPUs (AMD EPYC).", "search for the precursor's poses on the layer with the learned potential PET-MAD and D3(BJ), 2 runs (300 to 315 atoms): 960 to 1,035 s each on 32 vCPUs (AMD EPYC).", "search for the precursor's reaction in the layer with the learned potential PET-MAD and D3(BJ), 2 runs (300 to 315 atoms): 4,117 to 4,936 s each on 32 vCPUs (Intel Xeon).", "r²SCAN+rVV10 relaxation of a molecule in the DFT code, with the learned potential PET-MAD choosing the steps (5 atoms): 22 s on 8 vCPUs (AMD EPYC).", "r²SCAN+rVV10 single point of a molecule in the DFT code, with a search for lower electronic states (5 atoms): 33 s on 8 vCPUs (AMD EPYC).", "r²SCAN+rVV10 relaxation, with the learned potential PET-MAD choosing the steps, 9 runs (300 to 315 atoms): 207 to 2,399 s each on 32 vCPUs (AMD EPYC, Intel Xeon).", "anneals by molecular dynamics, and relaxations with a learned potential, and not DFT, 3 runs (300 to 315 atoms): 169 to 228 s each on one shared H100.", "r²SCAN+rVV10 single point, with a search for lower electronic states, 10 runs (295 to 315 atoms): 734 to 5,716 s each on 32 vCPUs (AMD EPYC, Intel Xeon).", "r²SCAN+rVV10 search for a saddle in the DFT code, with the learned potential PET-MAD choosing the steps, 2 runs (315 atoms): 4,875 to 5,986 s each on 32 vCPUs (Intel Xeon).", "r²SCAN+rVV10 held relaxation, with the learned potential PET-MAD choosing the steps, 3 runs (300 to 315 atoms): 542 to 944 s each on 32 vCPUs (AMD EPYC, Intel Xeon).", "r²SCAN+rVV10 held relaxation, with the learned potential PET-MAD choosing the steps (315 atoms): 728 s on 60 vCPUs (Intel Xeon).", "r²SCAN+rVV10 single point, with a search for lower electronic states (315 atoms): 374 s on 60 vCPUs (AMD EPYC).", "rev-vdW-DF2 single point, with a search for lower electronic states, 8 runs (295 to 315 atoms): 239 to 2,334 s each on 32 vCPUs (AMD EPYC, Intel Xeon).", "optB88-vdW single point, with a search for lower electronic states, 8 runs (295 to 315 atoms): 255 to 3,514 s each on 32 vCPUs (AMD EPYC, Intel Xeon).", "rev-vdW-DF2 single point of a molecule in the DFT code, with a search for lower electronic states (5 atoms): 16 s on 8 vCPUs (AMD EPYC).", "optB88-vdW single point of a molecule in the DFT code, with a search for lower electronic states (5 atoms): 15 s on 8 vCPUs (AMD EPYC).", "rev-vdW-DF2 single point, with a search for lower electronic states (315 atoms): 345 s on 60 vCPUs (AMD EPYC).", "optB88-vdW single point, with a search for lower electronic states (315 atoms): 496 s on 60 vCPUs (AMD EPYC).", "r²SCAN+rVV10 relaxation, with the learned potential PET-MAD choosing the steps (295 atoms): 167 s on 16 vCPUs (AMD EPYC)."]}